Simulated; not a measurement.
{"property": "adsorption energy", "adsorbate": "SiMe3(OH)", "adsorbate_name": "hydroxytrimethylsilane", "adsorbate_formula": "C3H10OSi", "surface": "TiN(111), with a full layer of NH in the places of the next N", "series": ["Adsorption of trimethylsilyl compounds, Me3SiX, on TiN(111), with a full layer of NH in the places of the next N, changing the group X"], "definition": "The energy of the slab with one adsorbate, less those of the relaxed clean slab and the free adsorbate, so that a negative one means binding. It has no zero-point, thermal or spin–orbit term.", "method": "Plane-wave PAW DFT, with a dipole correction and Gaussian smearing of 0.2 eV, extrapolated to none. r²SCAN+rVV10 relaxed the slabs at a cutoff of 570 eV with a shifted 2×2 mesh, and their energies are single points with a shifted 3×3 mesh. rev-vdW-DF2 and vdW-DF2 each relaxed the lowest structure and its references again, with no search of its own (so a looser form may be lower in it) and with the slab scaled to its own lattice, at 510 eV (570 for vdW-DF2). The free adsorbate is in a box, at Γ with 0.01 eV of smearing, relaxed from a conformer that the learned potential OrbMol chose. The DFT code's cutoffs are the middle of a smooth edge, and its single points have its search for lower electronic states. The slab's runs have no spin.", "slab": "The slab was cut from the bulk crystal, with 7 atomic layers, of which 4 are Ti. The lowest 3 are held at the bulk's places. A held layer of O covers its back. Its cell has 48 Ti, 48 N, 12 H and 12 O, and one adsorbate on one side, which is 1.08 per nm².", "search": "The learned potential PET-MAD with D3 and another learned potential proposed poses from 240 starts and 48 further moves. DFT took a few steps in 10 trials, and went on to relax 4. The search was for the whole molecule, and didn't look for its reactions, whose products may lie much lower. Starts were put in contact, so a barrier may lie between the gas and a structure here.", "known_errors": "This sort of face wasn't checked against measurements. On others r²SCAN+rVV10 mostly bound small adsorbates too strongly, with mean errors of 23% for atoms, radicals and CO on bare metals, 31% for other molecules there and 41% on bare conducting compounds. Against the RPA on its own structures, on Cu, Ru, Mo and TiN, r²SCAN+rVV10 bound molecules more strongly by 0.42 eV on average (44%, in 38 cases), and atoms and radicals by 0.45 eV (12%, in 17). rev-vdW-DF2 did so by 21% and 13%. In 70 random cases, two searches that were at least as thorough as this one differed by over 0.05 eV in five (by up to 1.2 eV, or about 50%), and in a sixth only one of them found a minimum with the molecule whole. So a lower structure is missed in a few per cent or more. In 25 cases, 1.3 to 2 times the area moved the energy by 0.02 eV on average (1%), and 0.19 at most. On ten metallic faces two more held layers moved CO's and O's energies by 0.06 eV on average (2%), and by 0.13 at most.", "notes": ["The full, ordered layer is an idealised ending."], "adsorption_energy_eV": {"r²SCAN+rVV10": -0.65, "rev-vdW-DF2": -0.55, "vdW-DF2": -0.51}, "agreement": "The 3 functionals agree on the sign. They span 0.14 eV, or 22% of r²SCAN+rVV10's value.", "log10_of_the_desorption_rate_per_s": {"about": "Only an estimate, which takes the binding energy for the barrier. Its prefactor of 1e16 per second is assumed, and could be off by two or three powers of ten. Each 0.1 eV of error in the energy is about another, and r²SCAN+rVV10 mostly binds too strongly, so the true rate is probably higher, and may lie outside the range. A reaction may come first.", "150 °C": {"r²SCAN+rVV10": 8, "range_over_the_functionals": [8, 10]}, "300 °C": {"r²SCAN+rVV10": 10, "range_over_the_functionals": [10, 12]}}, "in_r²SCAN+rVV10": {"geometry": {"about": "A bond here is a distance within 0.4 Å of the sum of two covalent radii, or 0.3 Å with H.", "binding": "No atom of it is within bonding distance of the surface. It donates 1 hydrogen bond.", "hydrogen_bonds_ang": [{"adsorbate O–H···N": 2.34}], "height_of_its_lowest_O_over_the_outermost_N_ang": 2.59, "its_most_changed_bonds_free_and_adsorbed_ang": {"Si–C": [[1.858, 1.871], [1.867, 1.86], [1.867, 1.871]], "O–H": [[0.958, 0.97]]}, "largest_move_in_the_slab_but_for_H_ang": {"Ti": 0.04}, "shortest_distance_to_its_periodic_images_ang": 6.25}, "parts_of_the_energy_eV": {"straining_the_slab": 0.06, "straining_the_adsorbate": 0.01, "between_its_periodic_images_without_the_slab": 0.0, "joining_the_two_in_those_shapes": -0.72}, "rVV10's_term_within_the_whole_eV": -0.35, "bader_charges_e": {"net_on_the_adsorbate's_atoms": -0.02, "at_its_closest_bonds_before_and_after": {"adsorbate H (which had bonds to 1 O)": [0.58, 0.61], "surface N (which had bonds to 1 H and 3 Ti)": [-1.45, -1.47]}}, "dipole_of_the_free_adsorbate_debye": 1.27, "work_function_clean_and_covered_eV": [2.49, 2.83], "d_band_centre_of_the_clean_site_from_the_fermi_level_eV": {"Ti": 1.08}, "other_relaxed_structures": [{"binding": "No atom of it is within bonding distance of the surface, and it has no ordinary hydrogen bond.", "energy_from_the_same_zero_eV": -0.62}, {"binding": "No atom of it is within bonding distance of the surface, and it has no ordinary hydrogen bond.", "energy_from_the_same_zero_eV": -0.59}], "structure": {"about": "In Å, from the slab's nearest atom, with z along the outward normal.", "cell_ang": [[10.347, 0.0, 0.0], [-5.174, 8.961, 0.0], [0.0, 0.0, 31.0]], "adsorbate": ["Si 1.29 -1.17 2.61", "C 2.08 -2.84 2.33", "H 1.70 -3.59 3.04", "H 3.17 -2.79 2.47", "H 1.89 -3.21 1.32", "C -0.55 -1.32 2.33", "H -1.05 -0.36 2.46", "H -1.00 -2.03 3.03", "H -0.76 -1.68 1.32", "C 1.65 -0.54 4.32", "H 1.26 -1.22 5.08", "H 2.73 -0.44 4.48", "H 1.20 0.44 4.48", "O 1.95 -0.04 1.59", "H 1.86 -0.19 0.64"], "nearest_atoms_of_the_slab": ["H 0.00 0.00 0.00", "H 2.96 -1.71 0.00", "H 2.82 1.47 0.01", "H -2.47 -1.58 0.01", "H 2.82 -4.64 0.01", "H 0.15 -3.17 0.02", "N 0.19 -0.10 -0.99", "N 2.78 -1.59 -0.99", "N 2.78 1.40 -1.00", "N -2.40 -1.59 -1.00", "N 2.78 -4.59 -1.00", "N 0.19 -3.09 -0.99", "Ti 1.06 -1.59 -2.03", "Ti 1.06 1.40 -2.07", "Ti 3.64 -0.09 -2.07", "H -2.42 1.38 0.02", "H 5.36 -3.11 0.02", "H 0.20 2.86 0.02", "H 5.34 -0.10 0.02", "H -2.41 -4.59 0.02", "H 0.19 -6.09 0.02", "Ti -1.54 -3.08 -2.07", "Ti 1.06 -4.58 -2.07", "Ti -1.54 -0.10 -2.08", "Ti 3.64 -3.10 -2.08", "N 0.19 2.88 -1.00", "N 5.36 -0.10 -1.00"]}}, "as_the_other_functionals_relaxed_it": {"rev-vdW-DF2": {"lattice_longer_by_percent": 0.1, "distance_from_its_H_to_Ti_ang": 3.14}, "vdW-DF2": {"lattice_longer_by_percent": 2.5, "binding": "No atom of it is within bonding distance of the surface, and it has no ordinary hydrogen bond.", "distance_from_its_H_to_Ti_ang": 3.35}}, "orbital_levels_from_the_vacuum_eV": {"about": "An empty level within 1.2 eV of the vacuum is left out.", "r²SCAN+rVV10": {"free_adsorbate": {"highest_filled": -6.87}}}, "runs_below": "They are those on the slab with its adsorbate, and any that ran out of memory. The references' had like inputs, and are left out with their warnings. The first steps were stopped after six on purpose, which the DFT code can call a failure.", "run_times": ["relaxations with a learned potential, and not DFT (135 atoms): 36 s on one shared H100.", "search for poses with the learned potential PET-MAD-S 1.6.0 and D3 (135 atoms): 1,168 s on 16 vCPUs (AMD EPYC).", "r²SCAN+rVV10 first steps from several poses in the DFT code, 3 runs (135 atoms): 1,227 to 2,779 s each on 8 vCPUs (Intel Xeon).", "r²SCAN+rVV10 relaxation, 3 runs (135 atoms): 91 to 889 s each on 8 vCPUs (AMD EPYC, Intel Xeon).", "run in the DFT code that needed more memory, 2 runs: 398 to 898 s each on 8 vCPUs (AMD EPYC, Intel Xeon).", "r²SCAN+rVV10 single point (135 atoms): 477 s on 16 vCPUs (AMD EPYC).", "r²SCAN+rVV10 single point, 2 runs (135 atoms): 470 to 682 s each on 8 vCPUs (AMD EPYC).", "rev-vdW-DF2 relaxation (135 atoms): 545 s on 8 vCPUs (Intel Xeon).", "rev-vdW-DF2 single point (135 atoms): 223 s on 8 vCPUs (Intel Xeon).", "vdW-DF2 relaxation (135 atoms): 1,717 s on 8 vCPUs (Intel Xeon).", "vdW-DF2 single point (135 atoms): 55 s on 16 vCPUs (AMD EPYC)."]}